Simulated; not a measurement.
{"formula": "ZrNb2Co9", "space_group": "R-3m", "property": "magnetic ground state among collinear orders", "method": {"name": "r²SCAN", "program": "dft", "known_error": "On metals of V to Ni other than oxides and halides in our tests, it told rightly whether a magnet has a net moment or is an antiferromagnet in 82 of 96, made strong magnets' net moments 14% too large on average, and gave moments to 13 of 22 that have no magnetic order. Its competing phases and elements may have used any of our builds. Put on one zero, their energies agreed within 0.13 meV per atom in nine of ten, but about one magnetic run in fifty ended in another state."}, "notes": ["The moments are spins alone, and a site's is that within a sphere whose radius is about 0.4 of its atom's shortest bond.", "A label such as Co1 counts that element's sites, in the structure's order.", "Moments that are too large can reverse the polarisation's sign, as they do in iron.", "r²SCAN puts the magnetic metals Cr, Fe and Co too low in energy beside many of their compounds, so one that has been made can seem unstable, most of all where that element is among its competing phases.", "In our tests r²SCAN made most magnetic metals' net moments too large, a few by over half. A weak moment can be several times too large, and even a large one may not be real."], "caution": "Some of these results are doubtful; see the notes after them.", "structure": {"cell": {"a": 4.771, "c": 23.472}, "sites": [["Zr", "3a", 0, 0, 0], ["Nb", "6c", 0, 0, 0.1437], ["Co", "3b", 0, 0, 0.5], ["Co", "6c", 0, 0, 0.3338], ["Co", "18h", 0.1655, 0.8345, 0.2491]], "relaxed_in": "r²SCAN", "starting_structure": "a calculated one from the Alexandria database"}, "values": {"magnetic_order": "ferromagnetic", "kind_of_order_is_decided_in_this_method": true, "net_moment_μB_per_formula_unit": 13.65, "magnetisation_T": 1.03, "site_moments_μB": {"Zr": -0.41, "Nb": 0.05, "Co1": 1.76, "Co2": 1.71, "Co3": 1.71}, "spin_polarisation_at_fermi_level_percent": -41, "list_of_orders": [{"order": "parallel spins", "energy_meV_per_magnetic_atom": 0}, {"order": "spins opposed in all of the Co1–Co3 pairs at 2.38 Å, none of the Co2–Co3 pairs at 2.41 Å and all of the Co1–Co2 pairs at 3.90 Å", "energy_meV_per_magnetic_atom": 38}, {"order": "spins opposed in none of the Co1–Co3 pairs at 2.38 Å, half of the Co2–Co3 pairs at 2.41 Å and none of the Co1–Co2 pairs at 3.90 Å", "energy_meV_per_magnetic_atom": 49}]}, "ground_state": {"method": "r²SCAN", "program": "dft", "energy_above_hull_meV_per_atom": 47}, "notes_on_the_results": {"notes": ["By their coarse meshes of k-points, the list's energies can be several meV off.", "The polarisation is averaged over about 0.1 eV, and is negative since it favours the minority spin.", "The opposed moments on Zr are too small to count in the order's name, and over 0.5 μB they would make it ferrimagnetic.", "This is the lowest state found from 15 collinear starts. The list's distances and energies, per Co, are from rougher runs with fewer k-points, on the structure relaxed from parallel spins. With the two compared states relaxed and with the full k-points, the best other state lies 17.3 meV per Co higher. The list leaves out further states, from +58 up.", "The best other state, which lay at +38 meV per Co in the rougher runs, has relaxed into a structure that differs from the ground state's by a strain of up to 2.6% and shifts of up to 0.09 Å. A start with parallel spins that is relaxed from there reaches no clearly lower form."]}}